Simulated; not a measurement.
{"formula": "CdZnSe2", "space_group": "R3m", "property": "point defect", "of": {"defect": "Se on Zn's site"}, "method": {"name": "r²SCAN+rVV10 supercell at one k-point, searched from several starting structures in PBEsol, corrected for its size, and set against HSE06's band edges", "program": "VASP 6.6.1, with our DFT code for the band edges and the permittivity, and pydefect 0.10.1 for the correction"}, "notes": ["Charges from +4 to −2 were calculated, in a supercell of 48 atoms whose images lie 11.0 Å apart. There, at one mean-value k-point, away from Γ, VASP relaxed 27 defect structures with PBEsol, and then, with r²SCAN+rVV10, the best at each charge that the defect held. A relaxation stops, often at its first step in the second functional, once it is predicted to gain under 4 meV more in the first or 8 meV in the second, and that gain is counted. One that runs out of steps may have up to 50 meV left. The size correction (after Kumagai and Oba) uses a static permittivity of 9.6 to 10.0 by axis.", "The remaining notes are on the crystal's structure and ground state.", "The gap in r²SCAN+rVV10 is typically 20 to 30% too narrow, by our tests."], "caution": "Some of these results are doubtful; see the notes after them.", "values": {"host_band_gap_eV": 1.73, "stable_charges": [1, 0, -1, -2], "transition_levels": [{"charges": "+1/0", "above_valence_band_eV": 0.34, "below_conduction_band_eV": 1.38}, {"charges": "0/-1", "above_valence_band_eV": 1.41, "below_conduction_band_eV": 0.32}, {"charges": "-1/-2", "above_valence_band_eV": 1.46, "below_conduction_band_eV": 0.27}], "formation_energy_with_fermi_level_at_valence_band_top_eV": {"+2": 1.22, "+1": 1.14, "0": 1.49, "-1": 2.89, "-2": 4.35}, "formation_energy_with_fermi_level_in_mid_gap_eV": 1.49, "growth_for_these_energies": {"favours_the_defect": "most", "chemical_potentials_from_elements_at_0_K_eV": {"Se": 0.0, "Zn": -1.66}, "in_equilibrium_with": ["the phases into which the crystal would decompose, in its place", "elemental Se", "solid ZnSe from the Materials Project"]}, "opposite_growth": {"chemical_potentials_from_elements_at_0_K_eV": {"Se": -1.45, "Zn": -0.2}, "in_equilibrium_with": ["the phases into which the crystal would decompose, in its place", "elemental Cd", "solid CdSe from the Materials Project", "solid ZnSe from the Materials Project"], "adds_to_formation_energy_eV": 2.91}, "unpaired_electrons": {"+1": 1, "0": 0, "-1": 1, "-2": 0}, "capture_of_a_carrier": {"charge_before": 1, "captures": "electron", "zero_phonon_line_eV": 1.38, "relaxation_energy_eV": 0.45, "mean_phonon_energy_meV": 19, "huang_rhys_factor": 23.3, "classical_barrier_to_nonradiative_capture_eV": 0.48, "emission_peak_if_radiative_eV": 0.93, "emission_width_at_300_K_eV": 0.37}}, "structure": {"cell": {"a": 4.135, "c": 20.51}, "sites": [["Cd", "3a", 0, 0, 0], ["Zn", "3a", 0, 0, 0.4974], ["Se", "3a", 0, 0, 0.1282], ["Se", "3a", 0, 0, 0.6161]], "relaxed_in": "r²SCAN+rVV10", "starting_structure": "a calculated one from the Materials Project"}, "ground_state": {"method": "r²SCAN+rVV10", "program": "our DFT code", "energy_above_hull_meV_per_atom": 27, "magnetic_order": "none"}, "notes_on_the_results": {"notes": ["Aligned by the mean electrostatic potential, HSE06's valence-band top lies 0.29 eV below r²SCAN+rVV10's, and its conduction-band bottom 0.27 eV above r²SCAN+rVV10's, whose gap is 1.17 eV with the supercell's settings. Unless it is said below, a deep level stays put while those edges move, so its depth changes by that edge's shift.", "At a charge of +1, with one unpaired electron and 78% of the atoms' spin on two Se, it has 3 Se at 2.45 to 2.62 Å, where Zn had 4 Se at 2.43 to 2.50 Å (of which 1 Se is now 3.15 Å away), and lies 0.6 Å off the site. At a charge of 0, it has 3 Se at 2.48 to 2.61 Å, where Zn had 4 Se at 2.43 to 2.50 Å (of which 1 Se is now 3.43 Å away), and lies 0.9 Å off the site. At a charge of −1, with one unpaired electron and 61% of the atoms' spin on one Se, it has 3 Se at 2.50 to 2.97 Å, where Zn had 4 Se at 2.43 to 2.50 Å (of which 1 Se is now 3.52 Å away), and lies 1.2 Å off the site, and one Se atom has moved 0.7 Å away from the defect's site. At a charge of −2, it has 2 Se at 2.49 to 2.95 Å, 1 Zn at 2.65 Å and 1 Cd at 2.73 Å, where Zn had 4 Se at 2.43 to 2.50 Å (of which 2 Se are now 3.42 to 3.66 Å away), and lies 1.6 Å off the site, and one Se atom has moved 1.3 Å away from the defect's site.", "At a charge of +2 it or the atoms near it can rearrange, but the best such structure that was found misses being stable by 0.08 eV where it comes nearest: it has 4 Se at 2.43 to 2.70 Å, where Zn had 4 Se at 2.43 to 2.50 Å.", "These energies put the crystal 27 meV per atom above its competing phases of other formulas, which is within the functional's error, so it is taken as level with them, which narrows the chemical potentials' range or fixes them.", "At a charge of +1 the defect can capture an electron from the conduction-band bottom, which frees 1.38 eV. The atoms then move, by 3.8 amu^½ Å in mass-weighted distance, and give 0.45 eV to phonons, so the emission peaks at 0.93 eV. Of that relaxation, 0.09 eV is the correction for the cell's size, mostly for the ions' polarisation beyond it. The motion and its forces are only those within the cell. By the forces that set off that motion, the phonons' mean energy is 19 meV, and so the Huang–Rhys factor is 23. That makes the band 0.22 eV wide at half its height in the cold, and 0.37 eV at 300 K. The two states' parabolas cross 0.48 eV up, which is the classical barrier to capture without light. Any error in HSE06's gap passes into these energies. Stiff modes rule the phonons' mean energy, so the Huang–Rhys factor is a lower bound. In our tests in GaN, this method's emission peaks were 0.15 to 0.9 eV too low.", "That near the conduction-band bottom, and at so high a charge, (−1/−2) may not lie in the gap at all, given the error of the correction for the cell's size.", "The level (−1/−2) lies inside r²SCAN's own conduction band, and would leave the gap if it moved with that edge to HSE06's. The charge −1 is stable by only 0.02 eV, which is within this method's error, so it may not be stable at all. Only the nearest neighbours are listed, so longer bonds may be left out.", "The remaining notes are on the crystal's structure and ground state.", "Another structure of this formula, one built by analogy in space group I-42d, lies 23 meV per atom below the crystal."], "on_the_method": {"known_error": "This sort of defect wasn't checked systematically, but donors' levels deeper than 0.1 eV were 0.4 eV from measured ones on average, and anion vacancies' 0.6 eV; formation energies were 0.5 eV off for Schottky and Frenkel pairs, nearly all in halides, and a like calculation of neutral oxygen vacancies was 0.8 eV off."}}, "run_times": {"this_property": ["Our DFT code, r²SCAN single point, 2 runs (4 atoms): 5 s (108 k-points) and 7 s (392 k-points) on 4 vCPUs (AMD EPYC).", "Our DFT code, r²SCAN single point with band energies, 2 runs (4 atoms, 108 k-points): 4 s (bands at 3 k-points) and 7 s (bands at 68 k-points) on 4 vCPUs (AMD EPYC).", "Our DFT code, HSE06 single point (4 atoms, 196 k-points): 29 s on 16 vCPUs (Intel Xeon).", "Our DFT code, r²SCAN single point with band energies (4 atoms, 196 k-points, bands at 4 k-points): 8 s on 4 vCPUs (Intel Xeon).", "Our DFT code, r²SCAN DFPT Γ-point phonons, permittivity and Born charges with their ground state (4 atoms, 256 k-points, 864-point k-mesh for the density and further k-points of its own for the field's response): 17 s on 16 vCPUs (AMD EPYC).", "pydefect, finite-size charge corrections, 26 runs: 2 to 3 s each on 4 vCPUs (AMD EPYC), summing to 59 s.", "Its runs, timed or not, include those on the perfect crystal, and any on an element, but not those behind its hull of competing phases."]}}